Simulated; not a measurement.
{"formula": "Ti2MnCo3", "space_group": "P-3m1", "property": "relaxed structure and formation energy", "method": {"name": "r²SCAN", "program": "dft", "known_error": "On magnetic metals in our tests, it missed measured formation enthalpies by 0.08 eV per atom and volumes by 2% on average. Its competing phases and elements may have used any of our builds. Put on one zero, their energies agreed within 0.13 meV per atom in nine of ten, but about one magnetic run in fifty ended in another state."}, "notes": ["A learned potential took the relaxation's first steps, and DFT finished it. No distortion of lower symmetry was looked for, except any that an order of spins or orbitals brings, so the crystal may be unstable against one.", "The hull is built from a list of measured and predicted phases of these elements, in the same method. Most of those were relaxed by a learned potential and then loosely by DFT, which in a few left the potential's cell as it was.", "In our tests the cohesive energies of 22 transition metals missed by 0.4 eV per atom on average, and a compound carries its elements' errors in proportion.", "The states at the Fermi level are averaged over about 0.1 eV.", "A label such as Ti1 counts that element's sites, in the structure's order.", "The formation energy is relative to ω-Ti (lower in r²SCAN than its usual form), antiferromagnetic δ-Mn (lower in r²SCAN than its usual form) and ferromagnetic fcc Co (lower in r²SCAN than its usual form).", "r²SCAN puts the magnetic metals Cr, Fe and Co too low in energy beside many of their compounds, so one that has been made can seem unstable, most of all where that element is among its competing phases. In our tests, the formation energies of CoSb, Co₂P, Zr₂Co, HfCo₂, FeGe, FeSi and Cr₃Si lay about 0.1 to 0.2 eV per atom above measured ones, but those of Pt's alloys with Cr or Fe (CrPt₃, FePt, FePt₃ and Fe₃Pt) lay about as far below.", "r²SCAN can give a metal moments that are too large, or that the real one lacks, and can choose the wrong order."], "values": {"formation_energy_eV_per_atom": -0.4, "energy_above_hull_meV_per_atom": 0, "cohesive_energy_eV_per_atom": 4.86, "band_gap_eV": 0.0, "states_at_fermi_level_per_eV_per_atom": 0.33, "unenhanced_sommerfeld_coefficient_mJ_per_K2_per_mol_of_atoms": 0.77, "density_g_per_cm3": 7.08, "volume_Å3_per_atom": 12.8, "magnetic_order": "ferrimagnetic", "kind_of_order_is_decided_in_this_method": true, "net_moment_μB_per_formula_unit": 5.96, "dimensions_of_bonding": 3, "is_polar": false, "nearest_neighbours_Å": {"Ti–Co": 2.49, "Mn–Co": 2.52}, "neighbours": {"Ti1": "8 Co (2 at 2.54 and 6 at 2.55 Å) and 6 Ti at 2.99 Å", "Ti2": "8 Co (6 at 2.55 and 2 at 2.56 Å) and 6 Mn at 2.94 Å", "Ti3": "8 Co at 2.49 to 2.61 Å, 3 Mn at 2.91 Å and 3 Ti at 2.99 Å", "Mn": "8 Co (1 at 2.52, 6 at 2.56 and 1 at 2.58 Å) and 6 Ti (3 at 2.91 and 3 at 2.94 Å)", "Co1": "5 Ti (3 at 2.53, 1 at 2.54 and 1 at 2.56 Å), 3 Mn at 2.56 Å and 6 Co (3 at 2.95 and 3 at 2.96 Å)", "Co2": "4 Ti (1 at 2.49 and 3 at 2.55 Å), 4 Mn (1 at 2.52 and 3 at 2.56 Å) and 6 Co (3 at 2.93 and 3 at 2.96 Å)", "Co3": "7 Ti (3 at 2.55, 3 at 2.59 and 1 at 2.61 Å), 1 Mn at 2.58 Å and 6 Co (3 at 2.93 and 3 at 2.95 Å)"}, "lowest_mixture_of_other_formulas": [{"formula": "Ti3MnCo4", "space_group": "R-3m", "share_of_atoms": 0.667, "formation_energy_eV_per_atom": -0.407, "structure_is_from": "Alexandria"}, {"formula": "TiMnCo2", "space_group": "Fm-3m", "share_of_atoms": 0.333, "formation_energy_eV_per_atom": -0.378, "structure_is_from": "the Materials Project"}], "energy_above_that_mixture_meV_per_atom": -3}, "structure": {"cell": {"a": 4.171, "c": 10.197}, "sites": [["Ti", "1a", 0, 0, 0], ["Ti", "1b", 0, 0, 0.5], ["Ti", "2d", "1/3", "2/3", 0.1746], ["Mn", "2d", "1/3", "2/3", 0.6658], ["Co", "2c", 0, 0, 0.2492], ["Co", "2d", "1/3", "2/3", 0.4184], ["Co", "2d", "1/3", "2/3", 0.9185]], "relaxed_in": "r²SCAN", "before_relaxation": {"source": "a guess, made by putting other elements into another crystal's structure, and relaxing or resizing it with learned potentials", "space_group": "P-3m1", "cell": {"a": 4.165, "c": 10.226}, "sites": [["Ti", "1a", 0, 0, 0], ["Ti", "1b", 0, 0, 0.5], ["Ti", "2d", "1/3", "2/3", 0.1752], ["Mn", "2d", "1/3", "2/3", 0.666], ["Co", "2c", 0, 0, 0.2493], ["Co", "2d", "1/3", "2/3", 0.4182], ["Co", "2d", "1/3", "2/3", 0.9188]]}}, "repeats": [{"of": "relaxation and ground state", "report": ["It gave no result. It was stopped before it finished."], "run_times": {"this_calculation": ["The learned potential PET-OMat, finite-difference Hessian to precondition DFT's relaxation (12 atoms): 10 s on 4 vCPUs (AMD EPYC)."]}}], "notes_on_the_results": {"notes": ["Learned potentials relaxed some other structures of this formula and put them higher, and DFT didn't calculate them. The nearest is in space group P6_3/mmc, and is estimated to lie about 155 meV per atom higher.", "The relaxed crystal is itself among the listed phases, one built by analogy with a form of Ti₂Co₃Ga."]}, "run_times": {"relaxation_and_ground_state": ["The learned potential PET-OMat, first guess at the structure, which DFT may not use (12 atoms): 9 s on 4 vCPUs (AMD EPYC).", "r²SCAN single point (12 atoms, 72 k-points, spin-polarised): 29 s on 4 vCPUs (AMD EPYC).", "r²SCAN single point (12 atoms, 400 k-points, spin-polarised, light settings): 21 s on 16 vCPUs (AMD EPYC).", "r²SCAN relaxation, 4 runs (spin-polarised): from 12 s (12 atoms, 243 k-points, 5 steps) to 81 s (24 atoms, 126 k-points, 6 steps) on 16 vCPUs (AMD EPYC), summing to 2.7 min.", "r²SCAN single point, 44 runs (spin-polarised): from 8 s (12 atoms, 400 k-points, light settings) to 2.8 min (24 atoms, 200 k-points, light settings) on 16 vCPUs (AMD EPYC), summing to 26 min.", "r²SCAN single point with band energies (12 atoms, 576 k-points, bands at 192 k-points, spin-polarised): 31 s on 16 vCPUs (AMD EPYC).", "Together these used 7.9 vCPU-hours."]}}